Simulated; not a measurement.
{"material": "Rh(001) on In₂O₃(0001) (corundum structure)", "family": "metal films on oxides and halides", "design": {"metal": "Rh(001)", "substrate": "rh-In2O3(0001)"}, "interface": "Rh(001) on In₂O₃(0001) (corundum structure)", "metal_structure": "fcc", "model": "A clean film on a clean face, at 0 K. It is strained to a common cell with at least six of its atoms to a layer, and never to a smaller one or a multiple of that, even where the two lattices match, so it usually meets the face at many different sites. The work of adhesion is the work to part them, or twice the metal's surface energy if that is less. The contact angle follows from it by the Young–Dupré equation.", "method": "r²SCAN+rVV10 with PAW at 450 eV, in the DFT code. The learned potential PET-MAD searched for the face's reconstruction and the film's placing, and DFT relaxed the lowest that it found, with the ceramic's lower half held and the film's outer layers rigid. There is no dipole correction. Each material's crystal and surface energy, and an insulator's band edges, were calculated once beforehand, and aren't among this design's timed runs.", "check_against_measurements": {"summary": "The work of adhesion was compared with published wetting, mostly read at second hand (Harding 1970, Ogino 1973, Li 1992, Gladkikh 2015, and others). Nearly all is of liquid drops, whose works were divided by 0.78, the median ratio of the liquids' measured tensions to the calculated surface energies. On 46 pairs, changes were 0.73 J/m² off, against 0.84 for predicting none, but changes of substrate alone were no better than predicting none, and Fe, Co and Ni on silica came out about 1 J/m² too low. So the least change is supported only for a change of metal. A single contact angle, fitted to all pairs, does better, at 0.60. Pairs that reacted in the laboratory were left out, though some are allowed here, such as Ti on MgO. The angle was not scored, and the height and the barrier are unchecked. Three pairs that were found later, on Y₂O₃ and BaTiO₃, were missed by 0.4 to 0.6 J/m², and leave those figures nearly as they are. Only 16 of the listed crystals were compared, so the rest are unchecked, as are films of Sb, Bi and compounds.", "properties": {"work of adhesion": {"bar": "missed, with an error in a change of 0.73 J/m² where at most 0.45 was allowed, and 73% of signs right where 80% were needed", "least_change_taken_as_resolved": "0.8 J/m²"}}, "failed": {"a work of adhesion's change between two substrates": "an error in a change of 0.68 J/m², against a bar of 0.45 and 0.60 for predicting no change"}}, "warnings": ["A barrier below about 1 eV may be no barrier at all, since r²SCAN's Fermi level stops near its own conduction edge, which lies up to 0.8 eV below HSE06's."], "caution": "Some of these results are doubtful; see the notes after them.", "work_of_adhesion_J_per_m2": 1.59, "work_to_part_J_per_m2": 1.59, "work_to_part_before_sides_relax_J_per_m2": 2.05, "work_to_part_by_PET_MAD_J_per_m2": 1.03, "given_back_as_sides_relax_J_per_m2": {"film": 0.21, "ceramic": 0.25}, "contact_angle_degrees": 119, "metal_surface_energy_J_per_m2": 3.08, "ceramic_surface_energy_mean_of_both_faces_J_per_m2": 1.58, "first_layer_above_highest_ceramic_atom_angstrom": 1.96, "first_layer_to_nearest_ceramic_atom": {"Rh–In": {"least_angstrom": 2.51, "mean_angstrom": 2.96, "film_atoms": 15, "film_atoms_near_the_least": 9, "near_means_within_angstrom": 0.35}, "Rh–O": {"least_angstrom": 2.24, "mean_angstrom": 2.68, "film_atoms": 15, "film_atoms_near_the_least": 7, "near_means_within_angstrom": 0.35}}, "in_the_top_angstrom_of_a_cell_of_the_bare_face": "1 In and 3 O", "area_angstrom2": 104.7, "film_principal_strains": [0.0054, -0.0326], "angle_as_laid_between_film_shortest_in_plane_bond_and_face_shortest_repeat_degrees": 13.9, "k_mesh": [3, 3, 1], "electron_barrier_with_HSE06_edges_eV": -0.17, "ceramic_HSE06_gap_on_its_mesh_eV": 2.8, "barrier_range_over_the_middle_atoms_eV": 0.34, "barrier_definition": "The bulk's HSE06 conduction edge, lined up on the electrostatic potential at the slab's middle atoms, less the slab's r²SCAN+rVV10 Fermi level. The range is the span of those atoms' line-ups. That span is between single sites of a thin, relaxed slab, and isn't the mean's error. In 173 test designs the innermost atoms alone moved the mean by at most about 0.25 eV.", "bulk_HSE06_and_r2SCAN_edges_seconds_on_16_CPUs": 55, "structure_relaxed_by_PET_MAD": {"cell_angstrom": [[5.497, 9.522, 0.0], [-10.995, 0.0, 0.0], [0.0, 0.0, 26.717]], "elements": ["In", "In", "In", "In", "O", "O", "O", "O", "O", "O", "O", "O", "O", "O", "O", "O", "In", "In", "In", "In", "In", "In", "In", "In", "O", "O", "O", "O", "O", "O", "O", "O", "O", "O", "O", "O", "In", "In", "In", "In", "In", "In", "In", "In", "O", "O", "O", "O", "O", "O", "O", "O", "O", "O", "O", "O", "In", "In", "In", "In", "In", "In", "In", "In", "O", "O", "O", "O", "O", "O", "O", "O", "O", "O", "O", "O", "In", "In", "In", "In", "Rh", "Rh", "Rh", "Rh", "Rh", "Rh", "Rh", "Rh", "Rh", "Rh", "Rh", "Rh", "Rh", "Rh", "Rh", "Rh", "Rh", "Rh", "Rh", "Rh", "Rh", "Rh", "Rh", "Rh", "Rh", "Rh", "Rh", "Rh", "Rh", "Rh", "Rh", "Rh", "Rh", "Rh", "Rh", "Rh", "Rh", "Rh", "Rh", "Rh", "Rh", "Rh", "Rh", "Rh", "Rh", "Rh", "Rh", "Rh", "Rh", "Rh", "Rh", "Rh", "Rh", "Rh", "Rh", "Rh", "Rh", "Rh", "Rh", "Rh"], "positions_angstrom": [[-2.75, 1.589, 5.5], [-0.002, 6.35, 5.5], [-8.248, 1.589, 5.5], [-5.499, 6.35, 5.5], [0.769, 1.693, 5.641], [3.518, 6.454, 5.641], [-4.728, 1.693, 5.641], [-1.98, 6.454, 5.641], [0.897, 4.583, 5.643], [3.646, 9.344, 5.643], [-4.6, 4.583, 5.643], [-1.851, 9.344, 5.643], [-1.669, 3.248, 5.644], [1.08, 8.009, 5.644], [-7.166, 3.248, 5.644], [-4.418, 8.009, 5.644], [-5.498, 0.001, 6.588], [-2.749, 4.762, 6.588], [-0.0, 0.001, 6.588], [2.748, 4.762, 6.588], [-0.0, 3.174, 7.047], [2.749, 7.935, 7.047], [-5.497, 3.174, 7.047], [-2.749, 7.935, 7.047], [-0.834, 1.441, 8.082], [1.915, 6.201, 8.082], [-6.331, 1.441, 8.082], [-3.582, 6.201, 8.082], [-3.579, 3.316, 8.079], [-0.83, 8.077, 8.079], [-9.076, 3.316, 8.079], [-6.328, 8.077, 8.079], [-1.084, 4.764, 8.082], [-3.833, 0.003, 8.082], [-6.582, 4.764, 8.082], [-9.33, 0.003, 8.082], [-2.749, 1.587, 8.978], [-0.0, 6.348, 8.978], [-8.246, 1.587, 8.978], [-5.497, 6.348, 8.978], [-5.523, 0.008, 9.604], [-2.739, 4.756, 9.616], [0.004, 0.014, 9.597], [2.752, 4.742, 9.615], [-1.889, 0.159, 10.586], [0.836, 4.903, 10.524], [-7.431, 0.198, 10.584], [-4.64, 4.848, 10.584], [-1.93, 2.995, 10.539], [0.81, 7.841, 10.568], [-7.415, 3.011, 10.591], [-4.687, 7.826, 10.561], [-4.423, 1.524, 10.655], [-1.682, 6.391, 10.473], [-9.92, 1.57, 10.641], [-7.143, 6.318, 10.512], [0.008, 3.192, 11.547], [2.756, 7.911, 11.483], [-5.487, 3.126, 11.612], [-2.772, 7.97, 11.512], [-2.688, 1.592, 12.044], [-0.085, 6.339, 11.982], [-8.228, 1.655, 12.097], [-5.504, 6.28, 12.004], [-0.888, 4.632, 12.819], [2.179, 9.396, 13.122], [-6.288, 4.582, 12.99], [-3.473, 9.541, 13.175], [-0.863, 1.846, 13.104], [1.752, 6.609, 12.887], [-6.356, 1.705, 13.118], [-3.671, 6.596, 12.919], [1.671, 3.174, 13.115], [4.379, 7.773, 12.913], [-3.82, 2.962, 13.15], [-1.164, 7.874, 12.929], [0.123, 9.408, 13.274], [-2.832, 4.784, 13.401], [-5.534, 9.453, 13.243], [-8.269, 4.944, 13.476], [2.719, 9.185, 15.296], [4.503, 12.167, 15.266], [1.896, 11.734, 15.349], [-0.646, 11.041, 15.369], [-3.166, 10.208, 15.354], [5.292, 9.724, 15.756], [6.426, 15.45, 15.528], [3.894, 14.791, 15.653], [1.271, 14.228, 15.672], [-1.24, 13.574, 15.507], [7.059, 12.786, 15.336], [0.214, 8.44, 15.684], [3.229, 17.256, 15.44], [0.574, 16.748, 15.538], [9.005, 16.155, 15.545], [4.39, 8.154, 17.451], [6.25, 11.335, 17.423], [3.602, 10.711, 17.367], [1.09, 10.11, 17.35], [-1.475, 9.437, 17.37], [-3.995, 8.774, 17.424], [8.071, 14.484, 17.352], [5.545, 13.804, 17.351], [2.944, 13.194, 17.393], [0.341, 12.576, 17.426], [-2.233, 11.948, 17.308], [7.361, 17.05, 17.418], [4.78, 16.39, 17.476], [2.226, 15.784, 17.42], [-0.388, 15.153, 17.438], [2.75, 9.101, 19.322], [4.583, 12.275, 19.322], [2.017, 11.64, 19.322], [-0.548, 11.005, 19.322], [-3.113, 10.37, 19.322], [5.316, 9.736, 19.322], [6.415, 15.449, 19.322], [3.85, 14.814, 19.322], [1.284, 14.179, 19.322], [-1.281, 13.544, 19.322], [7.148, 12.91, 19.322], [0.185, 8.466, 19.322], [3.117, 17.353, 19.322], [0.552, 16.718, 19.322], [8.981, 16.083, 19.322], [4.4, 8.149, 21.217], [6.232, 11.323, 21.217], [3.667, 10.688, 21.217], [1.101, 10.053, 21.217], [-1.464, 9.418, 21.217], [-4.03, 8.784, 21.217], [8.064, 14.496, 21.217], [5.499, 13.862, 21.217], [2.934, 13.227, 21.217], [0.368, 12.592, 21.217], [-2.197, 11.957, 21.217], [7.331, 17.036, 21.217], [4.766, 16.401, 21.217], [2.201, 15.766, 21.217], [-0.365, 15.131, 21.217]]}, "structure_relaxed_by_DFT": {"cell_angstrom": [[5.497, 9.522, 0.0], [-10.995, 0.0, 0.0], [0.0, 0.0, 26.717]], "elements": ["In", "In", "In", "In", "O", "O", "O", "O", "O", "O", "O", "O", "O", "O", "O", "O", "In", "In", "In", "In", "In", "In", "In", "In", "O", "O", "O", "O", "O", "O", "O", "O", "O", "O", "O", "O", "In", "In", "In", "In", "In", "In", "In", "In", "O", "O", "O", "O", "O", "O", "O", "O", "O", "O", "O", "O", "In", "In", "In", "In", "In", "In", "In", "In", "O", "O", "O", "O", "O", "O", "O", "O", "O", "O", "O", "O", "In", "In", "In", "In", "Rh", "Rh", "Rh", "Rh", "Rh", "Rh", "Rh", "Rh", "Rh", "Rh", "Rh", "Rh", "Rh", "Rh", "Rh", "Rh", "Rh", "Rh", "Rh", "Rh", "Rh", "Rh", "Rh", "Rh", "Rh", "Rh", "Rh", "Rh", "Rh", "Rh", "Rh", "Rh", "Rh", "Rh", "Rh", "Rh", "Rh", "Rh", "Rh", "Rh", "Rh", "Rh", "Rh", "Rh", "Rh", "Rh", "Rh", "Rh", "Rh", "Rh", "Rh", "Rh", "Rh", "Rh", "Rh", "Rh", "Rh", "Rh", "Rh", "Rh"], "positions_angstrom": [[-2.75, 1.589, 5.5], [-0.002, 6.35, 5.5], [-8.248, 1.589, 5.5], [-5.499, 6.35, 5.5], [0.769, 1.693, 5.641], [3.518, 6.454, 5.641], [-4.728, 1.693, 5.641], [-1.98, 6.454, 5.641], [0.897, 4.583, 5.643], [3.646, 9.344, 5.643], [-4.6, 4.583, 5.643], [-1.851, 9.344, 5.643], [-1.669, 3.248, 5.644], [1.08, 8.009, 5.644], [-7.166, 3.248, 5.644], [-4.418, 8.009, 5.644], [-5.498, 0.001, 6.588], [-2.749, 4.762, 6.588], [-0.0, 0.001, 6.588], [2.748, 4.762, 6.588], [-0.0, 3.174, 7.047], [2.749, 7.935, 7.047], [-5.497, 3.174, 7.047], [-2.749, 7.935, 7.047], [-0.834, 1.441, 8.082], [1.915, 6.201, 8.082], [-6.331, 1.441, 8.082], [-3.582, 6.201, 8.082], [-3.579, 3.316, 8.079], [-0.83, 8.077, 8.079], [-9.076, 3.316, 8.079], [-6.328, 8.077, 8.079], [-1.084, 4.764, 8.082], [-3.833, 0.003, 8.082], [-6.582, 4.764, 8.082], [-9.33, 0.003, 8.082], [-2.749, 1.587, 8.978], [0.0, 6.348, 8.978], [-8.246, 1.587, 8.978], [-5.497, 6.348, 8.978], [-5.526, 0.013, 9.609], [-2.737, 4.757, 9.625], [0.004, 0.016, 9.604], [2.747, 4.742, 9.627], [-1.894, 0.16, 10.556], [0.822, 4.906, 10.499], [-7.434, 0.192, 10.561], [-4.636, 4.857, 10.577], [-1.918, 2.997, 10.514], [0.797, 7.839, 10.544], [-7.397, 3.01, 10.55], [-4.687, 7.82, 10.536], [-4.414, 1.533, 10.606], [-1.701, 6.4, 10.47], [-9.92, 1.58, 10.604], [-7.154, 6.327, 10.482], [0.008, 3.199, 11.542], [2.74, 7.921, 11.47], [-5.478, 3.121, 11.605], [-2.792, 7.985, 11.522], [-2.686, 1.596, 12.027], [-0.102, 6.344, 11.975], [-8.222, 1.675, 12.067], [-5.534, 6.275, 11.991], [-0.913, 4.641, 12.802], [2.171, 9.408, 13.084], [-6.309, 4.57, 12.957], [-3.46, 9.565, 13.132], [-0.857, 1.849, 13.077], [1.742, 6.602, 12.838], [-6.356, 1.705, 13.079], [-3.733, 6.651, 12.951], [1.668, 3.188, 13.044], [4.36, 7.78, 12.864], [-3.824, 2.981, 13.078], [-1.193, 7.86, 12.934], [0.111, 9.403, 13.257], [-2.87, 4.812, 13.357], [-5.524, 9.436, 13.224], [-8.285, 4.949, 13.486], [2.726, 9.113, 15.298], [4.564, 12.132, 15.18], [1.987, 11.677, 15.372], [-0.589, 11.016, 15.354], [-3.135, 10.218, 15.316], [5.326, 9.718, 15.717], [6.441, 15.43, 15.497], [3.924, 14.774, 15.582], [1.291, 14.182, 15.623], [-1.208, 13.531, 15.447], [7.086, 12.786, 15.33], [0.226, 8.408, 15.641], [3.221, 17.255, 15.38], [0.595, 16.717, 15.472], [9.03, 16.119, 15.511], [4.408, 8.126, 17.386], [6.278, 11.31, 17.39], [3.629, 10.699, 17.319], [1.106, 10.069, 17.331], [-1.457, 9.408, 17.326], [-3.975, 8.751, 17.372], [8.093, 14.451, 17.315], [5.554, 13.772, 17.308], [2.964, 13.182, 17.355], [0.368, 12.544, 17.375], [-2.205, 11.921, 17.285], [7.38, 17.022, 17.37], [4.79, 16.363, 17.418], [2.251, 15.753, 17.363], [-0.365, 15.123, 17.376], [2.772, 9.077, 19.276], [4.604, 12.251, 19.276], [2.039, 11.616, 19.276], [-0.526, 10.981, 19.276], [-3.092, 10.347, 19.276], [5.337, 9.712, 19.276], [6.437, 15.425, 19.276], [3.871, 14.79, 19.276], [1.306, 14.155, 19.276], [-1.259, 13.52, 19.276], [7.17, 12.886, 19.276], [0.206, 8.442, 19.276], [3.138, 17.329, 19.276], [0.573, 16.694, 19.276], [9.002, 16.06, 19.276], [4.421, 8.125, 21.17], [6.254, 11.299, 21.17], [3.688, 10.664, 21.17], [1.123, 10.029, 21.17], [-1.443, 9.394, 21.17], [-4.008, 8.76, 21.17], [8.086, 14.473, 21.17], [5.52, 13.838, 21.17], [2.955, 13.203, 21.17], [0.39, 12.568, 21.17], [-2.176, 11.934, 21.17], [7.353, 17.012, 21.17], [4.788, 16.377, 21.17], [2.222, 15.742, 21.17], [-0.343, 15.107, 21.17]]}, "notes_on_the_results": {"known_limit": "The size of a negative barrier is unsure. Such a value says only that this method finds no barrier, with r²SCAN+rVV10's Fermi level above even HSE06's bulk conduction edge. Electrons can then enter the ceramic and bend its bands over 1 to 3 nm, so the value depends on the depth at which it's read, which here is the middle of a thin slab. On TiO₂ and titanates, and less so on NaTaO₃ and WO₃, a negative value may come more from the line-up than from bending, as it depends on which atoms place the edge. Which atoms place the edge correctly wasn't established.", "warnings": ["The ceramic's top, from which the height is taken, is at its highest In, and 0.40 Å above the bare face's. Of the atoms in its outer 1 Å, 4 of 4 In have risen by 0.16 to 0.40 Å, 5 of 12 O have risen by 0.12 to 0.17 Å and 2 of 12 O have sunk by 0.12 to 0.16 Å. The rest have kept their heights within 0.1 Å."]}, "run_times": ["search of a film's placings with PET-MAD (140 atoms): 235 s on 16 vCPUs (AMD EPYC).", "r²SCAN+rVV10 relaxation of a slab, 5 runs (60 to 140 atoms): 37 to 731 s each on 16 vCPUs (AMD EPYC).", "r²SCAN+rVV10 levels of a slab (140 atoms): 108 s on 16 vCPUs (AMD EPYC)."]}